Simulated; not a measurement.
{"formula": "(NH4)2B12H12", "space_group": "Fm-3", "property": "band gap", "method": {"name": "HSE06, without phonons or spin–orbit coupling, but for the values that name the coupling", "program": "dft", "known_error": "In our tests on crystals of molecules or rare-gas atoms, HSE06's gap was 2 to 4.6 eV narrower than our G₀W₀'s and 3.8 narrower than one measured band gap, though 0.3 above one edge of absorption."}, "notes": ["HSE06's band edges were sought on its k-mesh, at points where the ground state's bands lie at or near their edges, and where its own levels pointed to a narrower gap. So a place that symmetry doesn't fix is usually taken from those bands, and is only rough.", "Coordinates of k are in the reciprocal axes of the conventional cell."], "values": {"band_gap_eV": 7.03, "gap_type": "indirect", "valence_top_at": "near k = (0.5, 0.5, 0)", "conduction_bottom_at": "Γ", "least_direct_gap_eV": 7.06, "least_direct_gap_at": "Γ", "band_gap_with_spin_orbit_eV": 7.03}, "structure": {"cell": {"a": 10.742}, "sites": [["N", "8c", 0.25, 0.25, 0.25], ["H", "32f", 0.1949, 0.1949, 0.1949], ["H", "48h", 0, 0.1395, 0.2297], ["B", "48h", 0, 0.0823, 0.1341]], "relaxed_in": "r²SCAN+rVV10", "starting_structure": "a measured one from the Crystallography Open Database"}, "ground_state": {"method": "r²SCAN+rVV10", "program": "dft", "energy_above_hull_meV_per_atom": 0, "band_gap_eV": 6.16, "magnetic_order": "none"}, "notes_on_the_results": {"notes": ["Spin–orbit coupling doesn't change the gap in r²SCAN on this structure, and so is taken not to change HSE06's."]}, "run_times": {"this_property": ["HSE06 single point with band energies (34 atoms, 16 k-points, bands at 1 k-point): 8 s on 16 vCPUs (AMD EPYC).", "r²SCAN single point, 2 runs (34 atoms): 5 s (3×3×3 k-mesh) and 10 s (5×5×5 k-mesh) on 4 vCPUs (AMD EPYC).", "r²SCAN single point with band energies (34 atoms, 3×3×3 k-mesh, bands at 19 k-points): 5 s on 16 vCPUs (AMD EPYC).", "r²SCAN single point with band energies (34 atoms, 3×3×3 k-mesh, bands at 6 k-points): 8 s on 4 vCPUs (AMD EPYC).", "r²SCAN+SOC single point with band energies (34 atoms, 3×3×3 k-mesh, with a search for the band edges over many further k-points): 6 s on 16 vCPUs (AMD EPYC).", "Together these used 6.6 vCPU-minutes.", "Of these, the runs added for a study of the band edges with spin–orbit coupling (methods run: r²SCAN, r²SCAN+SOC) used 4.5 vCPU-minutes.", "A calculation may also rest on runs that weren't added for it."]}}